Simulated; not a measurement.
{"formula": "Li3Tm3ZrS8", "space_group": "R-3m", "property": "refractive index and optical absorption", "method": {"name": "r²SCAN by independent particles, moved to HSE06's gap, without excitons, local fields, phonons or spin–orbit coupling", "program": "our DFT code", "known_error": "We have no test with 4f electrons held in the core, and in our tests on 54 other crystals with direct gaps over 1.2 eV, it missed the refractive index measured below the gap by 3% on average."}, "notes": ["The 4f electrons of Tm are held in the core, so every transition from or to them is missing, and the real crystal can absorb light below these onsets.", "The onsets share the error of HSE06's gap. In our tests on six semiconductors with 4f electrons in the core, HSE06's gap was narrower than the measured one, mostly an edge of absorption, by 0.35 eV on average and by up to 0.6.", "The remaining notes are on the crystal's structure and ground state.", "Tm is calculated as trivalent, with its 4f electrons held in the core, so their moment and levels are left out. Its PAW file is pslibrary's, regenerated with an added f projector that was set by agreement with VASP.", "Tm's empty 4f level may really lie below the conduction band, and narrow the gap.", "The gap in r²SCAN is typically 20 to 30% too narrow, by our tests."], "structure": {"cell": {"a": 7.653, "c": 18.418}, "sites": [["Li", "9d", 0.5, 0, 0.5], ["Tm", "9e", 0.5, 0, 0], ["Zr", "3a", 0, 0, 0], ["S", "6c", 0, 0, 0.251], ["S", "18h", 0.1602, 0.8398, 0.0798]], "relaxed_in": "r²SCAN", "starting_structure": "a calculated one from the Alexandria database"}, "values": {"refractive_index_at_long_wavelengths": 2.4, "electronic_permittivity": 5.75, "refractive_index_at_589_nm": 2.56, "refractive_index_at_589_nm_by_polarisation": {"across c": 2.62, "along c": 2.42}, "birefringence_at_long_wavelengths": 0.15, "birefringence_at_589_nm": 0.197, "abbe_number": null, "onset_of_direct_absorption_at_1_per_μm_eV": 2.76, "onset_above_band_gap_eV": 0.25, "onset_of_direct_absorption_at_10_per_μm_eV": 3.47, "direct_absorption_at_589_nm_per_μm": 0, "efficiency_of_an_ideal_solar_cell_0.5_μm_thick_by_direct_absorption_percent": 7.5}, "ground_state": {"method": "r²SCAN", "program": "our DFT code", "energy_above_hull_meV_per_atom": 1, "magnetic_order_without_4f_moments": "none"}, "notes_on_the_results": {"notes": ["Every transition is moved up by 0.54 eV, which makes the least direct gap 2.54 eV, as in HSE06. The band gap in HSE06 is 2.51 eV, and without phonons nothing is absorbed between the two.", "The transition across r²SCAN's least direct gap, at Γ, is weak: its Kane energy 2|p|²/m is 0.08 eV, as a mean over polarisations (0.00 across c and 0.23 along c). The first transition at that point whose mean Kane energy is 1 eV or more lies 1.19 eV higher.", "Some polarisation reaches 1 per μm at 2.74 eV, and at 2.87 eV all of them do, a spread of 0.12 eV. By axis, it is first reached at 2.74 eV across c and 2.87 eV along c.", "Up to 10 eV, the mean ε₂, smoothed by 0.1 eV, has peaks of 6.1 at 3.9 eV, 8.4 at 6.7 eV and 8.3 at 7.7 eV.", "The mean index rises by 0.1610 from 656 to 486 nm, for an Abbe number of 9.7, which doesn't count, since the crystal absorbs at or near those wavelengths.", "Sunlight (AM1.5G) offers 6.1 mA/cm² above the band gap of 2.51 eV, of which a film 500 nm thick on a mirror, with no reflection at its front, absorbs 3.7. With only the radiative loss of a perfect absorber with that gap, a film's efficiency would be 7.5%."]}, "run_times": {"this_property": ["Our DFT code, HSE06 single point with band energies (15 atoms, 3×3×3 k-mesh, bands at 4 k-points): 2.4 min on 16 vCPUs (Intel Xeon).", "Our DFT code, r²SCAN single point with independent-particle optics (15 atoms, 4×4×4 k-mesh, 131 bands, k·p interpolation between the k-points): 44 s on 4 vCPUs (Intel Xeon).", "Our DFT code, r²SCAN single point with independent-particle optics (15 atoms, 4×4×4 k-mesh, 1 k-point for the optics, 45 empty bands): 18 s on 4 vCPUs (Intel Xeon).", "Together these used 42 vCPU-minutes."]}}